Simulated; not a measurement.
{"formula": "Ti8Al4CO3", "space_group": "P-3m1", "property": "Bader charges", "method": {"name": "r²SCAN, with Bader's analysis of the density", "program": "our DFT code", "known_error": "In our tests on over 100 crystals, our DFT code's and VASP's mean charges of an element differed by 0.01 e in the median, and by about 0.3 e at most, in perchlorates, where our DFT code's match a calculation with all the electrons."}, "notes": ["Sites are numbered by element in the order of the structure's list, and are given only where an element's atoms differ by 0.05 e or more.", "A Bader charge is not an oxidation state: in a salt it's usually smaller, and in an alloy it also counts how the atoms share the space.", "Our own script averages the atoms' charges, and gives any maximum of the density on a bond between two like atoms of a non-metal or metalloid to those atoms.", "Electrons between the atoms, as in an electride, count as an atom's unless the density has a maximum there."], "values": {"mean_charges_e": {"Ti": 1.21, "Al": -0.81, "C": -2.01, "O": -1.48}, "charges_of_unlike_sites_e": {"Ti1": 1.41, "Ti2": 1.14, "Ti3": 1.14, "Ti4": 1.14}, "mean_basin_volumes_Å3": {"Ti": 10.9, "Al": 20.0, "C": 12.0, "O": 10.3}}, "structure": {"cell": {"a": 2.949, "c": 27.817}, "sites": [["Ti", "2d", "1/3", "2/3", 0.0424], ["Ti", "2d", "1/3", "2/3", 0.2039], ["Ti", "2d", "1/3", "2/3", 0.5464], ["Ti", "2d", "1/3", "2/3", 0.7039], ["Al", "2d", "1/3", "2/3", 0.3749], ["Al", "2d", "1/3", "2/3", 0.8747], ["C", "1a", 0, 0, 0], ["O", "1b", 0, 0, 0.5], ["O", "2c", 0, 0, 0.2499]], "relaxed_in": "r²SCAN", "starting_structure": "a calculated one, made by putting other elements into a structure from the Materials Project or the Crystallography Open Database and relaxing it with the learned potential PET-OMat"}, "ground_state": {"method": "r²SCAN", "program": "our DFT code", "energy_above_hull_meV_per_atom": 73, "magnetic_order": "none"}, "run_times": {"this_property": ["Our DFT code, r²SCAN single point with Bader charges (16 atoms, 576 k-points): 14 s on 16 vCPUs (AMD EPYC)."]}}